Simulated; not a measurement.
{"formula": "CrMnRuSb", "space_group": "F-43m", "property": "relaxed structure and formation energy", "method": {"name": "r²SCAN", "program": "dft", "known_error": "On magnetic metals in our tests, it missed measured formation enthalpies by 0.08 eV per atom and volumes by 2% on average. Its competing phases and elements may have used any of our builds. Put on one zero, their energies agreed within 0.13 meV per atom in nine of ten, but about one magnetic run in fifty ended in another state."}, "notes": ["A learned potential took the relaxation's first steps, and DFT finished it. No distortion of lower symmetry was looked for, except any that an order of spins or orbitals brings, so the crystal may be unstable against one.", "The values with spin–orbit coupling rest on a further run, with no atom moved and the spins started along c. All the others leave it out.", "The hull is built from a list of measured and predicted phases of these elements, in the same method. Most of those were relaxed by a learned potential and then loosely by DFT, which in a few left the potential's cell as it was.", "In our tests the cohesive energies of 22 transition metals missed by 0.4 eV per atom on average, and a compound carries its elements' errors in proportion.", "The states at the Fermi level are averaged over about 0.1 eV.", "Our list of phases has no other structure of this formula, so none was compared.", "r²SCAN puts the magnetic metals Cr, Fe and Co too low in energy beside many of their compounds, so one that has been made can seem unstable, most of all where that element is among its competing phases. In our tests, the formation energies of CoSb, Co₂P, Zr₂Co, HfCo₂, FeGe, FeSi and Cr₃Si lay about 0.1 to 0.2 eV per atom above measured ones, but those of Pt's alloys with Cr or Fe (CrPt₃, FePt, FePt₃ and Fe₃Pt) lay about as far below.", "r²SCAN can give a metal moments that are too large, or that the real one lacks, and can choose the wrong order."], "structure": {"cell": {"a": 6.257}, "sites": [["Cr", "4a", 0, 0, 0], ["Mn", "4c", 0.25, 0.25, 0.25], ["Ru", "4b", 0.5, 0.5, 0.5], ["Sb", "4d", 0.75, 0.75, 0.75]], "relaxed_in": "r²SCAN", "before_relaxation": {"source": "a calculated one from the Open Quantum Materials Database", "space_group": "F-43m", "cell": {"a": 6.183}, "sites": [["Cr", "4a", 0, 0, 0], ["Mn", "4c", 0.25, 0.25, 0.25], ["Ru", "4b", 0.5, 0.5, 0.5], ["Sb", "4d", 0.75, 0.75, 0.75]]}}, "values": {"formation_energy_eV_per_atom": -0.101, "energy_above_hull_meV_per_atom": 84, "cohesive_energy_eV_per_atom": 3.99, "band_gap_eV": 0.0, "states_at_fermi_level_per_eV_per_atom": 0.68, "unenhanced_sommerfeld_coefficient_mJ_per_K2_per_mol_of_atoms": 1.61, "density_g_per_cm3": 8.94, "volume_Å3_per_atom": 15.31, "magnetic_order": "ferrimagnetic", "kind_of_order_is_decided_in_this_method": true, "net_moment_μB_per_formula_unit": 1.65, "formation_energy_with_spin_orbit_eV_per_atom": -0.097, "band_gap_with_spin_orbit_eV": 0.0, "states_at_fermi_level_with_spin_orbit_per_eV_per_atom": 0.66, "dimensions_of_bonding": 3, "is_polar": false, "nearest_neighbours_Å": {"Cr–Sb": 2.71, "Mn–Ru": 2.71}, "neighbours": {"Cr": "4 Sb at 2.71 Å, 4 Mn at 2.71 Å and 6 Ru at 3.13 Å", "Mn": "4 Ru at 2.71 Å, 4 Cr at 2.71 Å and 6 Sb at 3.13 Å", "Ru": "4 Mn at 2.71 Å, 4 Sb at 2.71 Å and 6 Cr at 3.13 Å", "Sb": "4 Cr at 2.71 Å, 4 Ru at 2.71 Å and 6 Mn at 3.13 Å"}, "lowest_mixture_of_other_formulas": [{"formula": "CrMn2Ru", "space_group": "Fm-3m", "share_of_atoms": 0.5, "formation_energy_eV_per_atom": -0.155, "structure_is_by_analogy": true}, {"formula": "RuSb2", "space_group": "Pnnm", "share_of_atoms": 0.375, "formation_energy_eV_per_atom": -0.286, "structure_is_from": "the Materials Project"}, {"formula": "Cr", "share_of_atoms": 0.125}], "energy_above_that_mixture_meV_per_atom": 84}, "notes_on_the_results": {"notes": ["The formation energy is relative to antiferromagnetic bcc Cr, antiferromagnetic δ-Mn (lower in r²SCAN than its usual form), hcp Ru and rhombohedral Sb."]}, "run_times": {"relaxation_and_ground_state": ["The learned potential PET-OMat, first guess at the structure, which DFT may not use (4 atoms): 7 s on 4 vCPUs (AMD EPYC).", "r²SCAN single point, 8 runs (spin-polarised): from 9 s (4 atoms, 8×8×8 k-mesh, light settings) to 58 s (16 atoms, 128 k-points, light settings) on 4 vCPUs (Intel Xeon), summing to 3.2 min.", "r²SCAN relaxation, 2 runs (4 atoms, 9×9×9 k-mesh, spin-polarised, 5 steps): 19 to 20 s each on 4 vCPUs (Intel Xeon).", "r²SCAN relaxation, 3 runs (spin-polarised): from 8 s to 20 s (both of those: 4 atoms, 15×15×15 k-mesh, 4 steps) on 16 vCPUs, summing to 42 s.", "r²SCAN single point with band energies, 3 runs (4 atoms, 15×15×15 k-mesh, spin-polarised): from 23 s (bands at 8 k-points) to 39 s (bands at 132 k-points) on 4 vCPUs (Intel Xeon), summing to 89 s.", "r²SCAN single point with density of states (4 atoms, 13×13×13 k-mesh, spin-polarised): 25 s on 4 vCPUs (Intel Xeon).", "r²SCAN+SOC single point with density of states (4 atoms, 13×13×13 k-mesh): 46 s on 16 vCPUs (Intel Xeon).", "Together these used 47 vCPU-minutes."]}}